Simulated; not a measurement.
{"formula": "Li2CuP2O7", "space_group": "C2/c", "property": "relaxed structure and formation energy", "method": {"name": "r²SCAN", "program": "dft", "known_error": "On oxides and halides in our tests, it missed measured formation enthalpies by 0.07 eV per atom and volumes by 1% on average. Its competing phases and elements may have used any of our builds. Put on one zero, their energies agreed within 0.13 meV per atom in nine of ten, but about one magnetic run in fifty ended in another state."}, "notes": ["A learned potential took the relaxation's first steps, and DFT finished it. No distortion of lower symmetry was looked for, except any that an order of spins or orbitals brings, so the crystal may be unstable against one.", "The hull is built from a list of measured and predicted phases of these elements, in the same method. Most of those were relaxed by a learned potential and then loosely by DFT, which in a few left the potential's cell as it was.", "In our tests the cohesive energies of 22 transition metals missed by 0.4 eV per atom on average, and a compound carries its elements' errors in proportion.", "A label such as O1 counts that element's sites, in the structure's order.", "The formation energy is relative to bcc Li, fcc Cu, black P (measured enthalpies usually start from red P or else from white P, which lies higher) and O₂ molecules.", "r²SCAN can choose the wrong magnetic order, or give one to a crystal that really has none."], "caution": "Some of these results are doubtful; see the notes after them.", "structure": {"cell": {"a": 15.312, "b": 4.887, "c": 8.625, "beta": 114.77}, "sites": [["Li", "8f", 0.1886, 0.1418, 0.051], ["Cu", "4a", 0, 0, 0], ["P", "8f", 0.1013, 0.3662, 0.3139], ["O", "4e", 0, 0.5301, 0.25], ["O", "8f", 0.0988, 0.153, 0.4419], ["O", "8f", 0.1021, 0.2284, 0.1549], ["O", "8f", 0.1795, 0.4262, 0.8886]], "relaxed_in": "r²SCAN", "before_relaxation": {"source": "a calculated one from the Materials Project", "space_group": "C2/c", "cell": {"a": 15.501, "b": 5.011, "c": 8.784, "beta": 115.6}, "sites": [["Li", "8f", 0.1889, 0.1469, 0.0524], ["Cu", "4a", 0, 0, 0], ["P", "8f", 0.1017, 0.3575, 0.3168], ["O", "4e", 0, 0.5177, 0.25], ["O", "8f", 0.0996, 0.1475, 0.4437], ["O", "8f", 0.1036, 0.2226, 0.1598], ["O", "8f", 0.1795, 0.4366, 0.8931]]}}, "values": {"formation_energy_eV_per_atom": -2.226, "energy_above_hull_meV_per_atom": 0, "cohesive_energy_eV_per_atom": 5.04, "band_gap_eV": 2.02, "gap_is_direct": false, "least_direct_gap_eV": 2.06, "density_g_per_cm3": 2.85, "volume_Å3_per_atom": 12.21, "magnetic_order": "antiferromagnetic", "kind_of_order_is_decided_in_this_method": true, "net_moment_μB_per_formula_unit": 0.0, "dimensions_of_bonding": 3, "is_polar": false, "nearest_neighbours_Å": {"P–O": 1.49, "Li–O": 1.89, "Cu–O": 1.93}, "neighbours": {"Li": "4 O (1 at 1.89, 1 at 1.93 and 2 at 1.94 Å) [LiO₄, with angles of 84 to 140°]", "Cu": "4 O at 1.93 Å [CuO₄ square, angles 85 to 95°]", "P": "4 O (1 at 1.49, 2 at 1.53 and 1 at 1.62 Å)", "O1": "2 P at 1.62 Å (121° apart)", "O2 and O3": "1 P at 1.53 Å, 1 Cu at 1.93 Å and 1 Li at 1.93 to 1.94 Å", "O4": "1 P at 1.49 Å and 2 Li at 1.89 and 1.94 Å"}, "shortest_distances_of_other_pairs_Å": {"Li–Li": 2.61, "Li–Cu": 2.82}, "lowest_mixture_of_other_formulas": [{"formula": "Li4P2O7", "space_group": "P2_1/c", "share_of_atoms": 0.542, "formation_energy_eV_per_atom": -2.542, "structure_is_from": "the Materials Project"}, {"formula": "Cu2P2O7", "space_group": "C2/c", "share_of_atoms": 0.458, "formation_energy_eV_per_atom": -1.811, "structure_is_from": "the Materials Project"}], "energy_above_that_mixture_meV_per_atom": -19}, "notes_on_the_results": {"notes": ["Through its 4 O, Li shares edges with 1 Li and 1 Cu, and corners with 4 P. Through its 4 O, Cu shares edges with 2 Li, and corners with 4 P. Through its 4 O, P shares corners with 4 Li, 2 Cu and 1 P (P–O–P 121°).", "Learned potentials relaxed some other structures of this formula and put them higher, and DFT didn't calculate them, so one may still be lower. The nearest are in space groups P2_1/c and P-1, and are estimated to lie about 25 and 35 meV per atom higher.", "The relaxed crystal is itself among the listed phases, one from the Materials Project, and the Materials Project or the COD lists a sample in its space group.", "The band gap is indirect, from the zone-boundary point k = (0.5, 0.5, 0) to the zone-boundary point k = (1, 0, −0.5). The least direct gap lies at a point near k = (0.53, 0.32, −0.07). Here k is in the reciprocal axes of the conventional cell.", "Without a U, the gap in r²SCAN of a compound with moments on an open d shell can be several times too narrow."]}, "run_times": {"relaxation_and_ground_state": ["The learned potential PET-MAD, first guess at the structure, which DFT may not use (24 atoms): 17 s on 4 vCPUs (AMD EPYC).", "r²SCAN single point, 3 runs (24 atoms, 36 k-points): from 10 s (light settings) to 19 s (spin-polarised) on 4 vCPUs (AMD EPYC), summing to 44 s.", "r²SCAN single point, 11 runs (spin-polarised): from 9 s (24 atoms, 36 k-points, light settings) to 26 s (24 atoms, 160 k-points) on 16 vCPUs (AMD EPYC), summing to 2.6 min.", "r²SCAN relaxation (24 atoms, 36 k-points, spin-polarised, 8 steps): 18 s on 16 vCPUs (AMD EPYC).", "r²SCAN single point with band energies, 2 runs (24 atoms, 160 k-points, spin-polarised): 36 s (bands at 146 k-points) and 41 s (bands at 128 k-points) on 16 vCPUs (AMD EPYC).", "Together these used 72 vCPU-minutes."]}}